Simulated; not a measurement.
{"formula": "Cs2Li2USe4", "space_group": "C2/m", "property": "altermagnetism and spin splitting", "method": {"name": "r²SCAN+rVV10", "program": "dft", "known_error": "Its classing of a given order agreed with a second analysis for all 137 antiferromagnets in our tests, so it is as sure as the calculated order and structure."}, "notes": ["These values belong to the calculated collinear order, which may well not be the real one, and another order would have others.", "The values leave out spin–orbit coupling.", "The remaining notes are on the crystal's structure and ground state.", "A partly filled 5f shell has several states in r²SCAN, and a calculation can end in one that is up to 0.1 eV per atom above the lowest, with another gap and another ranking of the magnetic orders.", "The moments on uranium are the spins alone, without the orbital moment, which opposes the spin and is usually as large or larger. The real moments on uranium, and their order, may be quite different, or they may vanish.", "r²SCAN puts the filled 5f levels of uranium too high and the empty ones too low, so the real gap may be much wider than r²SCAN's.", "With spin–orbit coupling a gap in r²SCAN+rVV10 is usually too narrow, so it needn't be nearer the real one than the gap without.", "r²SCAN+rVV10 can choose the wrong magnetic order, or give one to a crystal that really has none."], "caution": "The crystal's structure or ground state is in some doubt; see the notes after the results.", "values": {"is_altermagnet": false, "largest_spin_moment_within_a_sphere_μB": 1.99}, "structure": {"cell": {"a": 15.609, "b": 4.325, "c": 8.19, "beta": 108.76}, "sites": [["Cs", "4i", 0.1387, 0, 0.5627], ["Li", "4i", 0.3198, 0, 0.015], ["U", "2a", 0, 0, 0], ["Se", "4i", 0.1901, 0, 0.1521], ["Se", "4i", 0.483, 0, 0.2217]], "relaxed_in": "r²SCAN+rVV10", "starting_structure": "a calculated one from the Alexandria database"}, "ground_state": {"method": "r²SCAN+rVV10", "program": "dft", "energy_above_hull_meV_per_atom": 0, "magnetic_order": "antiferromagnetic"}, "notes_on_the_results": {"notes": ["In the calculated order, spins are opposed in all of the U–U pairs at 4.32 Å. The real crystal's pattern can be another.", "It isn't an altermagnet, since a translation takes one spin's atoms to the other's, which makes the two spins' bands the same at every k-point. None of the orders that were searched is one.", "The remaining notes are on the crystal's structure and ground state.", "The ground state's band edges weren't searched for again with spin–orbit coupling, so its gap with that may be too wide."]}}